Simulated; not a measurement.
{"formula": "Zn2WMoN4", "space_group": "P-6m2", "property": "Raman spectrum", "method": {"name": "harmonic modes at Γ, from force constants, Born charges and Raman tensors by perturbation theory in r²SCAN, with Placzek's formula for a powder's areas at 532 nm and 300 K, off resonance", "program": "The DFT code, with our own scripts for the modes, their symmetries and their areas", "known_error": "In our tests on 40 insulators, half of 110 measured Raman lines were met within 1.4%, and nine in ten within 7%; the line of largest area was the one that is measured strongest in 8 of 10 crystals (whose spectra we took from memory), and no efficiency was set against a measured one."}, "notes": ["Strongest means of largest area. Widths aren't calculated, and a narrow line may stand taller.", "Only a few kinds of bond are examined in naming a mode's motion, so it may also stretch others.", "Polar modes are given at their transverse frequencies, with only the Raman area that is scattered within about 15 cm⁻¹ of those. Their longitudinal and oblique waves scatter at other frequencies, and are left out of the lines, the total and the shares.", "Stability away from Γ wasn't calculated.", "The values leave out spin–orbit coupling."], "caution": "Some of these results are doubtful; see the notes after them.", "structure": {"cell": {"a": 2.904, "c": 10.731}, "sites": [["Zn", "2g", 0, 0, 0.2511], ["W", "1c", "1/3", "2/3", 0], ["Mo", "1f", "2/3", "1/3", 0.5], ["N", "2h", "1/3", "2/3", 0.3797], ["N", "2i", "2/3", "1/3", 0.1209]], "relaxed_in": "r²SCAN", "starting_structure": "a calculated one from the Open Quantum Materials Database"}, "values": {"lines_allowed_by_symmetry": 10, "strongest_line_cm-1": 501, "strongest_line_percent_of_area": 52, "strongest_line_efficiency_1e-9_per_cm_per_sr": 2400, "total_efficiency_1e-9_per_cm_per_sr": 4700, "lines": [{"frequency_cm-1": 61, "symmetry": "E′", "area_percent_of_strongest": "<1", "kinetic_energy_and_motion": "W 44%, Mo 32%, N 16%"}, {"frequency_cm-1": 79, "symmetry": "E″", "area_percent_of_strongest": "<1", "kinetic_energy_and_motion": "Zn 100%"}, {"frequency_cm-1": 97, "symmetry": "E′", "area_percent_of_strongest": "<1", "kinetic_energy_and_motion": "Zn 64%, Mo 26%"}, {"frequency_cm-1": 246, "symmetry": "A1′", "area_percent_of_strongest": 11, "kinetic_energy_and_motion": "Zn 98%"}, {"frequency_cm-1": 472, "symmetry": "E″", "area_percent_of_strongest": 11, "kinetic_energy_and_motion": "N 100%; stretches Mo–N"}, {"frequency_cm-1": 486, "symmetry": "E″", "area_percent_of_strongest": 10, "kinetic_energy_and_motion": "N 100%; stretches W–N"}, {"frequency_cm-1": 501, "symmetry": "E′", "area_percent_of_strongest": 100, "kinetic_energy_and_motion": "N 87%; stretches W–N"}, {"frequency_cm-1": 524, "symmetry": "E′", "area_percent_of_strongest": 30, "kinetic_energy_and_motion": "N 79%, Mo 20%; stretches Mo–N"}, {"frequency_cm-1": 722, "symmetry": "A1′", "area_percent_of_strongest": 30, "kinetic_energy_and_motion": "N 99%; stretches Mo–N"}, {"frequency_cm-1": 741, "symmetry": "A1′", "area_percent_of_strongest": 1, "kinetic_energy_and_motion": "N 100%; stretches W–N"}], "optical_modes_by_where_symmetry_allows_them": {"Raman": "3A1′ + 3E″", "infrared": "4A2″", "Raman and infrared": "4E′"}, "mean_electronic_permittivity": 12.74}, "ground_state": {"method": "r²SCAN", "program": "dft", "energy_above_hull_meV_per_atom": 51, "magnetic_order": "none"}, "notes_on_the_results": {"notes": ["For the three strongest lines, the sites with at least 15% of the kinetic energy are: N2 (81%) in the E′ line at 501 cm⁻¹; N1 (81%) and N2 (18%) in the A1′ line at 722 cm⁻¹; N1 (73%) and Mo (20%) in the E′ line at 524 cm⁻¹. An element's sites are numbered in the structure's order.", "With a least direct gap of only 1.72 eV in r²SCAN, the Raman strengths are rough, and in our test a gap of 1.2 eV gave ZnO the wrong strongest line. They grow fast as a gap narrows, so any error in the gap shows in them, and a laser of 2.33 eV that is near the real gap, or above it, gives other strengths, by resonance.", "The remaining notes are on the crystal's structure and ground state.", "In r²SCAN, a gap as narrow as this crystal's is often half the real one, or less."]}, "run_times": {"this_property": ["r²SCAN DFPT Γ-point phonons, permittivity and Born charges with their ground state (8 atoms, 243 k-points, further k-points of its own for the field's response): 23 s on 16 vCPUs (Intel Xeon).", "r²SCAN DFPT Raman tensors and χ⁽²⁾ with their ground state (8 atoms, 192 k-points, 363-point k-mesh for the density and further k-points of its own for the field's response): 50 s on 16 vCPUs (Intel Xeon).", "Together these used 19 vCPU-minutes."]}}